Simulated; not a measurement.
{"formula": "Ni2CrO2(BO3)", "space_group": "Pbam", "property": "effective masses", "method": {"name": "r²SCAN+U without spin–orbit coupling or phonons, as the bare bands' conductivity masses, averaged over each edge's carriers at 300 K", "program": "The DFT code and BoltzTraP2 26.3.1"}, "notes": ["A carrier's mass is the harmonic mean over directions.", "The distance to the next band is the least at one k-point, among the states within 0.1 eV of the edge.", "The moments are held in their order, which a real crystal may have lost at 300 K. Another order, even of nearly the same energy, can halve or double a heavy mass.", "These masses can depend strongly on the U, and with the same U two codes differed by a quarter in one of our tests. Real carriers in such a crystal may hop as small polarons, which are left out.", "Coordinates of k are in the reciprocal axes of the conventional cell.", "The remaining notes are on the crystal's structure and ground state.", "In our tests on oxides, the gap in r²SCAN with a U missed measured ones by 0.5 eV on average, and was about as often too wide as too narrow.", "r²SCAN+U can choose the wrong magnetic order, or give one to a crystal that really has none."], "caution": "Some of these results are doubtful; see the notes after them.", "structure": {"cell": {"a": 9.227, "b": 12.109, "c": 2.991}, "sites": [["Ni", "2a", 0, 0, 0], ["Ni", "2d", 0, 0.5, 0.5], ["Ni", "4g", -0.0004, 0.2811, 0], ["Cr", "4h", 0.2408, 0.1138, 0.5], ["B", "4h", 0.2294, 0.8608, 0.5], ["O", "4g", 0.1099, 0.1431, 0], ["O", "4g", 0.1192, 0.577, 0], ["O", "4h", 0.1222, 0.3593, 0.5], ["O", "4h", 0.1525, 0.9591, 0.5], ["O", "4h", 0.1548, 0.762, 0.5]], "relaxed_in": "r²SCAN+U (U = 2.4 eV on Ni and 1 eV on Cr)", "starting_structure": "a calculated one from the Materials Project"}, "values": {"electron_mass_mₑ": 5.2, "electron_masses_by_direction_mₑ": {"along c": 3.1, "along a": 5.8, "along b": 12}, "electron_density_of_states_mass_mₑ": 5.8, "effective_density_of_conduction_states_at_300_K_per_cm3": 3.5e+20, "conduction_bottom_at": "near k = (0.5, 0, 0.16)", "distance_to_the_next_conduction_band_of_its_spin_eV": 0.01, "hole_mass_mₑ": 3.1, "hole_masses_by_direction_mₑ": {"along a": 2.1, "along c": 2.3, "along b": 18}, "hole_density_of_states_mass_mₑ": 3.1, "effective_density_of_valence_states_at_300_K_per_cm3": 1.4e+20, "valence_top_at": "zone-boundary point k = (0, 0.5, 0.5)", "distance_to_the_next_valence_band_of_its_spin_eV": 0.27}, "ground_state": {"method": "r²SCAN+U", "program": "dft", "energy_above_hull_meV_per_atom": 0, "magnetic_order": "antiferromagnetic"}, "notes_on_the_results": {"on_the_method": {"known_error": "We have no test on magnets or on bands as narrow as its electrons' and holes', whose masses depend strongly on the functional and the U, and whose real carriers often hop as small polarons."}}, "run_times": {"this_property": ["r²SCAN+U single point with band energies, 9 runs (36 atoms, 108 k-points, spin-polarised): from 32 s (bands at 1 k-point) to 1.7 min (bands at 160 k-points) on 16 vCPUs (AMD EPYC), summing to 12 min.", "BoltzTraP2, band interpolation and Boltzmann transport (36 atoms, 24 bands, 356 irreducible k-points): 10 s on 4 vCPUs (AMD EPYC).", "Together these used 3.1 vCPU-hours."]}}